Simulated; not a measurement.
{"formula": "SrCa2LaIn4", "space_group": "R-3m", "property": "electric field gradients and quadrupole couplings", "method": {"name": "r²SCAN", "program": "dft", "known_error": "In our tests on 74 crystals, 83 quadrupole couplings of various elements lay typically 10% from the measured ones, and within 25% four times in five, though small ones can be far off."}, "notes": ["The gradients are for atoms at rest. Vzz is the tensor's principal value of largest size. A coupling is the size of eQVzz/h, for the isotope's tabulated quadrupole moment Q (Stone, IAEA, INDC(NDS)-0833, 2021). A site's number counts its element's sites in the structure's order.", "Spin–orbit coupling is left out, which can move the gradients at and beside In. In our tests it moved some heavy elements' by next to nothing, and Bi's in Bi₂Se₃ by over half."], "caution": "Some of these results are doubtful; see the notes after them.", "structure": {"cell": {"a": 5.546, "c": 27.269}, "sites": [["Sr", "3a", 0, 0, 0], ["Ca", "6c", 0, 0, 0.2509], ["La", "3b", 0, 0, 0.5], ["In", "6c", 0, 0, 0.1252], ["In", "6c", 0, 0, 0.3768]], "relaxed_in": "r²SCAN", "starting_structure": "a calculated one from the Alexandria database"}, "values": {"sites": {"Sr": {"Vzz_1e21_V_per_m2": 1.0, "asymmetry": 0.0, "isotope": "87Sr", "quadrupole_coupling_size_MHz": 7.35, "highest_NQR_line_MHz": 1.22}, "Ca": {"Vzz_1e21_V_per_m2": 0.23, "asymmetry": 0.0, "isotope": "43Ca", "quadrupole_coupling_size_MHz": 0.225, "highest_NQR_line_MHz": 0.048}, "La": {"Vzz_1e21_V_per_m2": -2.79, "asymmetry": 0.0, "isotope": "139La", "quadrupole_coupling_size_MHz": 13.9, "highest_NQR_line_MHz": 2.98}, "In1": {"Vzz_1e21_V_per_m2": 2.82, "asymmetry": 0.0, "Vzz_axis": "along c (along its bonds to Ca and Sr)", "isotope": "115In", "quadrupole_coupling_size_MHz": 52.7, "highest_NQR_line_MHz": 8.78}, "In2": {"Vzz_1e21_V_per_m2": -2.22, "asymmetry": 0.0, "Vzz_axis": "along c (along its bonds to Ca and La)", "isotope": "115In", "quadrupole_coupling_size_MHz": 41.4, "highest_NQR_line_MHz": 6.91}}}, "ground_state": {"method": "r²SCAN", "program": "dft", "energy_above_hull_meV_per_atom": 14, "magnetic_order": "none"}, "notes_on_the_results": {"notes": ["By Löwdin's projections, In1's p orbital along the axis of Vzz holds 0.73 electrons, and the two across it 0.75 each on average; In2's p orbital along the axis of Vzz holds 0.76 electrons, and the two across it 0.75 each on average. These counts move charge from anions to cations, so they compare only between sites with like neighbours, and to about 0.03 electron. In our tests an imbalance of under 0.2 electron followed the gradient poorly.", "At Sr, Ca and La, a coarser mesh of k-points may change the gradient by up to a quarter, or by 0.04 × 10²¹ V/m² where it is small."]}, "run_times": {"this_property": ["r²SCAN single point with electric field gradients, 2 runs (8 atoms): 10 s (864 k-points) and 17 s (1,728 k-points) on 16 vCPUs (AMD EPYC).", "r²SCAN single point (8 atoms, 392 k-points): 22 s on 4 vCPUs (AMD EPYC).", "Together these used 8.7 vCPU-minutes."]}}